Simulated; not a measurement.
{"formula": "Y6In3Al", "space_group": "P2_1/m", "property": "magnetic ground state among collinear orders", "method": {"name": "r²SCAN", "program": "dft", "known_error": "On metals with no moment on V to Ni or in an f shell in our tests, it told rightly whether a magnet has a net moment or is an antiferromagnet in 4 of 7, gave moments to 7 of 18 that have no magnetic order, and made weak magnets' moments several times too large. Its competing phases and elements may have used any of our builds. Put on one zero, their energies agreed within 0.13 meV per atom in nine of ten, but about one magnetic run in fifty ended in another state."}, "notes": ["The moments are spins alone, and a site's is that within a sphere whose radius is about 0.4 of its atom's shortest bond.", "A label such as Y1 counts that element's sites, in the structure's order."], "caution": "Some of these results are doubtful; see the notes after them.", "values": {"magnetic_order": "antiferromagnetic", "kind_of_order_is_decided_in_this_method": false, "net_moment_μB_per_formula_unit": 0.0, "site_moments_μB": {"Y1": [0.19, -0.19], "Y2": [0.05, -0.05], "Y3": [0.33, -0.33], "Y4": [0.19, -0.19], "Y5": [0.18, -0.18], "Y6": [0.05, -0.05], "In2": [0.07, -0.07]}, "list_of_orders": [{"order": "the ground state's order (spins opposed in none of the Y3–Y3 pairs at 4.82 Å, all of the Y5–Y5 pairs at 5.05 Å and none of the Y1–Y4 pairs at 6.01 Å)", "energy_meV_per_magnetic_atom": -3.7}, {"order": "parallel spins (0.2 μB on only 3/4 of the Y)", "energy_meV_per_magnetic_atom": 0}, {"order": "another order (0.2 μB on only half of the Y)", "energy_meV_per_magnetic_atom": 1.9}]}, "structure": {"cell": {"a": 9.294, "b": 5.276, "c": 11.594, "beta": 107.18}, "sites": [["Y", "2e", 0.0357, 0.25, 0.41], ["Y", "2e", 0.2631, 0.25, -0.002], ["Y", "2e", 0.3661, 0.25, 0.3276], ["Y", "2e", 0.3966, 0.25, 0.6221], ["Y", "2e", 0.6509, 0.25, 0.1808], ["Y", "2e", 0.8404, 0.25, 0.8291], ["In", "2e", 0.1202, 0.25, 0.7158], ["In", "2e", 0.723, 0.25, 0.5329], ["In", "2e", 0.9742, 0.25, 0.1166], ["Al", "2e", 0.5471, 0.25, 0.8929]], "relaxed_in": "r²SCAN", "starting_structure": "a calculated one from the Alexandria database"}, "ground_state": {"method": "r²SCAN", "program": "dft", "energy_above_hull_meV_per_atom": 83}, "notes_on_the_results": {"notes": ["By their coarse meshes of k-points, the list's energies can be several meV off.", "The magnetic order is undecided, since the lowest states are too close to rank with confidence. One of them has a net moment of 1.5 μB per formula unit, and the values are for another. Spins are parallel out to 4.82 Å, and opposed in all of the Y5–Y5 pairs at 5.05 Å and in none of the Y1–Y1 pairs at 5.28 Å. DFT often gives a metal weak moments that the real one lacks, so this one's may not be real.", "This is the lowest state found from 35 collinear starts. The list's distances and energies, per magnetic atom, are from rougher runs with fewer k-points, on the structure relaxed from parallel spins. With the full k-points, and relaxed only where that promised a gain, this state lies 3.3 meV per magnetic atom below parallel spins. Relaxing this order promised next to no gain, so its structure is the one to which the parallel start relaxed. The list leaves out further states, from +7.2 up. The atoms that count as magnetic here are 2/3 of the Y."]}}